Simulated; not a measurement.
{"film": "amorphous Ga–Zn oxide (Ga:Zn = 1:2)", "defect": "an oxygen vacancy", "method": "Plane-wave PAW DFT in VASP 6.6.1, with the potentials In_d, Ga_d_GW, Zn, O and H, at 450 eV, in a periodic amorphous cell of about 72 metal atoms, made self-consistent at the one k-point (¼, ¼, ¼). Each run begins with a rough one in PBEsol, which in a charged cell gives a BRMIX warning, as it starts from neutral atoms. Every run is a single point at a structure that r²SCAN relaxed in our DFT code, in a cell that a learned potential had quenched. A defect's structure is a minimum from a search about one site. It needn't be the lowest there, nor its charge the stable one. The cell has one defect for about 100 O, and a uniform background cancels any charge. Its O are matched to the perfect film's by the least movement, which also names any vacant site, and a distance from the defect is from the nearest of that site and its H. r²SCAN and LAK are meta-GGAs, and HSE06 is a screened hybrid. A shift is a core electron's binding energy, as XPS sees it, less its element's mean in the perfect cell. An initial-state shift has no hole, and is that of the depth of r²SCAN's 1s level, for the metals too. A shift with the hole comes from the cost in total energy of taking an electron from one atom's O 1s, In 3d, Ga 2p or Zn 2p shell and out of the cell, while the valence electrons relax, without spin, and the atoms and the other core electrons are held. That cost less the 1s level's depth is set against its mean over eight O, or two atoms of that metal, drawn at random from the perfect cell, and the difference is added to the initial-state shift. A defect's cell is aligned with the perfect one on the levels of the half of the atoms that lie furthest from the defect. The atoms described are any hydroxyl's O, the nearest metal to any H on metal and, where electrons are trapped, the nearby metal or pair of metals whose spheres gain most s electrons in r²SCAN. Beside an H, those must also match the metals that hold the electrons in our DFT code. If that leaves no O or no metal, the most changed one is added, which is that within 4 Å whose 1s level the defect moves most, up or down. In, Ga and Zn count as bonded to O within 2.65, 2.35 and 2.5 Å, and to H within 2.45, 2.2 and 2.25, and H to O within 1.3.", "film's_making": "The film is modelled by 7 cubic, periodic and stoichiometric cells of 156 atoms, with no surface and no hydrogen of their own. A learned potential cooled each from a melt, at 30 K/ps from 1,900 to 700 K, at no pressure. Most compositions were cooled more slowly, but those like this one then tend to crystallise. 1 more of this film's cells was dropped for beginning to crystallise. r²SCAN relaxed the cells to zero pressure, though a cube keeps a shear stress of about 1 GPa, and aged them: it put a vacancy (neutral, and +2) or a proton at each O, or a hydride beside each metal atom, relaxed, undid that and relaxed again, and kept any form that was over 0.04 eV lower with no O–O or metal–metal bond. A wider search can still find lower ones. A sputtered or ALD film isn't made so, and its structure may differ.", "known_errors": "An initial-state shift can have the wrong sign beside a defect: in our first 450 or so defects, r²SCAN's hole added 0.4 to 1.0 eV at a hydroxyl, and took 0.3 to 1.0 eV from a metal with trapped electrons, 0.2 ± 0.1 from a hydride's metal and 0.1 ± 0.2 from an O beside a vacancy. Beside a charged defect that was alone, with no free carriers, the shifts would be roughly 0.2 eV higher for each positive charge and lower for each negative one, which can be 100% of them, and that isn't added. The few drawn atoms leave the zero of the shifts with a hole unsure by about 0.04 eV, or 8% of a shift of 0.5 eV. In five defects' cells, a cutoff of 600 eV or four k-points moved r²SCAN's shifts by at most 0.01 eV, or 2% of their mean size. Between gases, such shifts were within about 5% of those of PySCF with all electrons, though each metal had only two or three gases. No larger cell was tried, and no second code has repeated a film.", "lab_check": "Against hydroxyls' measured O 1s shifts in eight crystalline hydroxides and oxyhydroxides, r²SCAN's were 14% (0.16 eV) off on average, mostly too small, which passes our bar of 25%. LAK's and HSE06's were 12% off. In amorphous InGaZnO₄, ZnGa₂O₄ and ZnAl₂O₄, seven separations of O 1s from a metal's line, less the same in that metal's own oxide, were 92% (0.23 eV) off in r²SCAN, which misses that bar, though the sources themselves scatter by 0.1 to 0.3 eV. The shifts of metal–metal bonds in GaSe and InSe had the right sign and were 33% too small, but are too few for a test. No shift at a vacancy or a hydride was checked.", "series": "XPS shifts: oxygen vacancies in amorphous Ga–Zn oxide (Ga:Zn = 1:2)", "cell": {"name": "cell 4, site 152", "atoms_with_no_defect": "Ga24 Zn48 O84", "side_Å": 12.56, "film's_density_g/cm³": 5.14}, "charge": "0", "metals_about_the_vacant_site_in_the_perfect_film": "GaZn3", "atoms_within_4_Å_of_the_defect_or_described_below,_by_their_numbers_in_this_cell,_xyz_in_Å": "the vacant site: 0.00 0.00 0.00; Zn 33: 0.81 -0.85 0.92; Ga 22: -0.82 1.19 0.93; Zn 24: 1.58 0.92 -1.16; Zn 43: -0.80 -1.42 -1.45; O 95: 2.63 -0.41 0.17; O 129: -1.49 2.37 -0.33; O 134: -2.24 -0.19 -1.82; O 118: 0.26 1.67 -2.47; O 83: 0.29 2.02 2.28; O 81: 1.09 -2.93 0.27; O 126: 0.75 -1.22 2.82; O 141: 2.26 2.28 0.21; Zn 38: -1.89 1.77 -2.12; O 98: 0.21 -1.30 -3.13; O 127: -2.91 -1.56 0.93; Zn 68: -3.42 -0.29 -0.28; O 110: -2.24 1.37 2.33; O 152: -1.52 -3.15 -1.08; Ga 21: 3.51 1.09 0.83; Ga 2: 0.05 0.44 -3.82; O 139: 2.97 0.37 -2.46", "atoms": [{"line": "O 1s of atom 95", "is": "the most changed O within 4 Å", "neighbours_(and_how_many_O_each_metal_has)": "Ga at 1.86 Å (4 O), Zn at 2.02 Å (3 O), Zn at 2.03 Å (5 O), Zn at 2.15 Å (4 O)", "from_the_defect_Å": 2.67, "in_the_perfect_film": "Ga at 1.83 Å (4 O), Zn at 1.92 Å (4 O), Zn at 1.98 Å (5 O), Zn at 2.47 Å (5 O)", "moved_from_there_Å": 0.29, "initial-state_shift_in_r²SCAN_eV": -0.09, "of_which_the_change_from_the_perfect_film_eV": 0.32, "shift_with_the_hole_eV": {"r²SCAN": -0.34, "LAK": -0.35, "HSE06": -0.35}}, {"line": "Ga 2p of atom 22", "is": "a metal with a share of the trapped electrons", "neighbours": "O at 1.86, 1.93 and 2.00 Å; nearest metal Zn at 2.60 Å", "from_the_defect_Å": 1.72, "in_the_perfect_film": "O at 1.82, 1.88, 1.89 and 1.94 Å; nearest metal Ga at 2.74 Å", "moved_from_there_Å": 0.23, "s_electrons_gained_in_r²SCAN": 0.09, "initial-state_shift_in_r²SCAN_eV": 0.22, "of_which_the_change_from_the_perfect_film_eV": -0.06, "shift_with_the_hole_eV": {"r²SCAN": -0.36, "LAK": -0.38, "HSE06": -0.36}}, {"line": "Zn 2p of atom 33", "is": "a metal with a share of the trapped electrons", "neighbours": "O at 1.94, 2.02 and 2.20 Å; nearest metal Ga at 2.60 Å", "from_the_defect_Å": 1.49, "in_the_perfect_film": "O at 1.88, 1.92, 2.01 and 2.11 Å; nearest metal Zn at 2.81 Å", "moved_from_there_Å": 0.54, "s_electrons_gained_in_r²SCAN": 0.04, "initial-state_shift_in_r²SCAN_eV": 0.62, "of_which_the_change_from_the_perfect_film_eV": 0.97, "shift_with_the_hole_eV": {"r²SCAN": -0.08, "LAK": -0.1, "HSE06": -0.13}}], "other_atoms_within_4_Å": {"columns": "the atom (and its neighbours), its distance from the defect in Å, its initial-state shift in r²SCAN, and the change in that from the perfect film, in eV", "rows": ["Zn 24 (4 O, was 5 O) 2.16 0.39 0.42", "Zn 43 (3 O, was 4 O) 2.18 0.37 0.68", "O 129 (GaZn2) 2.82 -0.41 -0.10", "O 134 (Zn4) 2.89 0.01 0.20", "O 118 (GaZn3) 2.99 0.33 0.17", "O 83 (Ga2Zn) 3.06 -0.23 -0.22", "O 81 (Ga2Zn2, was Ga2Zn) 3.14 0.19 0.17", "O 126 (Zn3) 3.16 -0.66 -0.16", "O 141 (GaZn3) 3.22 -0.16 -0.06", "Zn 38 (4 O) 3.35 -0.05 0.12", "O 98 (GaZn3) 3.40 0.06 0.02", "O 127 (Zn3) 3.43 -0.63 -0.03", "Zn 68 (3 O) 3.44 0.50 -0.01", "O 110 (Ga2Zn) 3.51 0.00 -0.25", "O 152 (GaZn2) 3.66 -0.29 0.12", "Ga 21 (4 O) 3.77 0.11 0.17", "Ga 2 (4 O) 3.84 -0.13 0.00", "O 139 (Zn4) 3.87 -0.50 -0.03"]}, "initial-state_shifts_in_r²SCAN_of_the_cell's_83_O": {"mean_change_from_the_perfect_film_of_the_13_within_4_Å_eV": 0.01, "greatest_eV": {"here": 0.85, "at_the_same_sites_in_the_perfect_film": 0.81}, "number_over_+0.8_eV": {"here": 1, "at_the_same_sites_in_the_perfect_film": 1}}, "mean_seconds_for_one_hole_on_16_vCPUs,_with_the_last_two_starting_from_r²SCAN's_orbitals": {"the start in PBEsol": 241, "r²SCAN": 233, "LAK": 236, "HSE06": 2083}, "run_times": ["r²SCAN ground state, with core levels and field gradients, in VASP, 2 runs (155 to 156 atoms): 469 to 521 s each on 16 vCPUs (Intel Xeon).", "single points with a core hole in r²SCAN, then LAK, then HSE06, in VASP, 3 runs (155 atoms): 2,775 to 2,831 s each on 16 vCPUs (Intel Xeon).", "LAK ground state, with core levels and field gradients, in VASP (155 atoms): 734 s on 16 vCPUs (AMD EPYC).", "HSE06 ground state, with core levels and field gradients, in VASP (155 atoms): 3,107 s on 16 vCPUs (AMD EPYC)."]}